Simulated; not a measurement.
{"formula": "Sc4Rh2In5", "space_group": "P2/m", "property": "electric field gradients and quadrupole couplings", "method": {"name": "r²SCAN", "program": "dft", "known_error": "In our tests on 74 crystals, 83 quadrupole couplings of various elements lay typically 10% from the measured ones, and within 25% four times in five, though small ones can be far off."}, "notes": ["The gradients are for atoms at rest. Vzz is the tensor's principal value of largest size. A coupling is the size of eQVzz/h, for the isotope's tabulated quadrupole moment Q (Stone, IAEA, INDC(NDS)-0833, 2021). A site's number counts its element's sites in the structure's order.", "Spin–orbit coupling is left out, which can move the gradients at and beside In. In our tests it moved some heavy elements' by next to nothing, and Bi's in Bi₂Se₃ by over half."], "caution": "Some of these results are doubtful; see the notes after them.", "structure": {"cell": {"a": 7.555, "b": 3.307, "c": 9.329, "beta": 95.25}, "sites": [["Sc", "2m", 0.2939, 0, 0.5614], ["Sc", "2m", 0.3171, 0, 0.1515], ["Rh", "2n", 0.4186, 0.5, 0.3577], ["In", "1b", 0, 0.5, 0], ["In", "2n", 0.0395, 0.5, 0.3322], ["In", "2n", 0.3369, 0.5, 0.8557]], "relaxed_in": "r²SCAN", "starting_structure": "a calculated one, made by putting other elements into a structure from the Materials Project or the Crystallography Open Database and relaxing it with the learned potential PET-OMat"}, "values": {"sites": {"Sc1": {"Vzz_1e21_V_per_m2": -1.24, "asymmetry": 0.82, "isotope": "45Sc", "quadrupole_coupling_size_MHz": 6.62, "highest_NQR_line_MHz": 1.32}, "Sc2": {"Vzz_1e21_V_per_m2": 2.75, "asymmetry": 0.0, "isotope": "45Sc", "quadrupole_coupling_size_MHz": 14.7, "highest_NQR_line_MHz": 3.14}, "Rh": {"Vzz_1e21_V_per_m2": 10.3, "asymmetry": 0.58}, "In1": {"Vzz_1e21_V_per_m2": -13.2, "asymmetry": 0.26, "Vzz_axis": "at 57° to its shortest bond (to In)", "isotope": "115In", "quadrupole_coupling_size_MHz": 246, "highest_NQR_line_MHz": 40.8}, "In2": {"Vzz_1e21_V_per_m2": -13.2, "asymmetry": 0.02, "Vzz_axis": "along a (towards a neighbouring Rh)", "isotope": "115In", "quadrupole_coupling_size_MHz": 247, "highest_NQR_line_MHz": 41.2}, "In3": {"Vzz_1e21_V_per_m2": -12.5, "asymmetry": 0.22, "Vzz_axis": "at 15° to its shortest bond (to Rh)", "isotope": "115In", "quadrupole_coupling_size_MHz": 233, "highest_NQR_line_MHz": 38.7}}}, "ground_state": {"method": "r²SCAN", "program": "dft", "energy_above_hull_meV_per_atom": 24, "magnetic_order": "none"}, "notes_on_the_results": {"notes": ["By Löwdin's projections, In1's p orbital along the axis of Vzz holds 0.89 electrons, and the two across it 0.66 each on average; In2's p orbital along the axis of Vzz holds 0.91 electrons, and the two across it 0.71 each on average; In3's p orbital along the axis of Vzz holds 0.89 electrons, and the two across it 0.72 each on average. These counts move charge from anions to cations, so they compare only between sites with like neighbours, and to about 0.03 electron. In our tests such counts followed large changes of a gradient, but not always those of about 10%.", "At Sc1, Sc2 and Rh, a coarser mesh of k-points may change the gradient by up to a quarter, or by 0.04 × 10²¹ V/m² where it is small.", "Where the asymmetry is near 1, Vzz's sign and axis say little."]}, "run_times": {"this_property": ["r²SCAN single point with electric field gradients, 2 runs (11 atoms): 14 s (400 k-points) and 25 s (780 k-points) on 16 vCPUs (AMD EPYC).", "r²SCAN single point (11 atoms, 400 k-points): 17 s on 16 vCPUs (AMD EPYC).", "Together these used 15 vCPU-minutes."]}}